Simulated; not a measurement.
{"what": "the Si 2p, Hf 4f and O 1s XPS lines at a defect", "defect": "a vacancy of O", "place": "0.1 Å into the amorphous SiO₂ from interface 2, the first interface of SiO₂ with HfO₂", "stack": "HfO₂/SiO₂ on Si(001)", "series": ["XPS lines: the O vacancy in a stack of HfO₂/SiO₂ on Si(001), by its depth at interface 2, the first interface of SiO₂ with HfO₂"], "model": "The clean cell has 289 atoms and is 10.9 × 10.9 Å in the plane. It repeats 16 Å of Si, 6 Å of amorphous SiO₂, 10 Å of amorphous HfO₂ and 6 Å of amorphous SiO₂, with no vacuum. The cell is a periodic stack of 16 Å of Si(001), at its own r²SCAN lattice in the plane, and 10 Å of amorphous HfO₂, of about 9.5 g/cm³, with 6 Å of amorphous SiO₂ between them on each side. The channel's two faces have 24 Si–O and 4 Si–H bonds, and 2 Si–Si between their own atoms. The film has just enough oxygen to close every shell. The learned potentials NEP89 and PET-MAD melted the film and cooled it over about 160 ps, with restraints that kept the faces' chosen bonds, the layers and a small dipole, and kept it from crystallising. It was chosen from several such quenches for a clean gap and a weak field in the channel, in r²SCAN. r²SCAN made and undid 24 defects in it, to let it settle, and relaxed its atoms and its period. A real interface has many local structures, and this is only one model.", "method": "XPS binding energies by ΔSCF in VASP 6.6.1, with plane waves to 420 eV and PAW potentials, in the screened hybrid HSE06, the meta-GGA r²SCAN and the GGA PBEsol, each self-consistent. A binding energy is the total energy with one core electron taken from one atom, less the ground state's, with the atoms held. The valence electrons relax about the hole. The hole is spherical and has no spin, and the other core electrons are frozen, so there are no multiplets, spin–orbit splittings, satellites or widths. The structures were relaxed beforehand in our DFT code's HSE06. The runs have the one k-point (¼, ¼, ¼). The electron leaves the cell, and the hole's periodic images are removed by this study's own solution of Komsa and Pasquarello's model, with the layers' calculated optical permittivities. That leaves a lone hole at its nearest interface, with the thick layer on each side going on for ever, and with any layer of under 8.5 Å between them as it is. No layer has free carriers. The defect has the lowest form that a search found near its site, from starts that were built by rule or proposed by learned potentials. It's named as it was built, and its bonds show what it became. Only a few of the added and near atoms have a hole. Most near ones were picked for a bond to an added atom or for the largest change of their potential in our DFT code, so they aren't typical. Each charge has the spin that a search for lower electronic states found in our DFT code, and keeps it with the hole. Of the charges that stayed at the defect, those given are up to three that HSE06 has lowest as the Fermi level crosses the gap of Si, with the one at its top, and the neutral one of a bare O vacancy. None under −4 was tried, and those over +4 only for some impurities and added protons. The defect's own images are removed by that model too, with static permittivities, and its cell is lined up with the clean stack at the far atoms. The PAW files are H, Hf_sv_GW, O and Si_GW. VASP's warning from BRMIX comes once, as a charged cell's run starts from neutral atoms' densities, and is harmless there. Where mixing didn't settle, a run went on by direct minimisation, and any error from FEXCP is that first try's.", "known_errors": "Against measurements, this study's HSE06 values (r²SCAN's at metals) were off on average by 0.32 eV (28.4%) in 55 shifts of atoms at interfaces or defects (with the right sign in 50 of the 51 of 0.3 eV or more), 0.33 eV (12.1%) in 16 shifts between layers (with the right sign in 16 of the 16 of 0.3 eV or more) and 0.42 eV (42% of a typical shift of 1 eV) in 38 lines counted from another element's or from a metal's Fermi level. Our marks are 25% with nine right signs in ten for each of the first two groups, and 0.5 eV for the third. By those, the first misses. Without GeO₂'s values, whose miss led us to change Ge's PAW file, the first group was 0.29 eV (26.6%) off, and the first misses. 49 more measured values have no calculated one. A measured peak's assignment to a bonding is itself often inferred, and some were measured on another shell, as Ga's and Ge's 3d. Of the shifts in the first two groups, Si's 36 were 0.20 eV (10.8%) off; O's 12 were 0.50 eV (32.1%) off. As a test of the frozen core, HSE06's shifts between gas molecules were set against all-electron ΔSCF in PySCF: Si 2p was, on average over 5 shifts, 0.26 eV (12%) too large; Hf 4f was, on average over 3 shifts, 0.29 eV (21%) too large; O 1s was, on average over 15 shifts, 0.02 eV (1%) off. In r²SCAN, a cell of twice the area moved six shifts in three clean stacks by up to 0.04 eV (4% of a shift of 1 eV), and a 4 × 4 mesh of k-points by up to 0.01. A shift between two layers includes this model's interface dipole. Its error can only be judged from the band offsets, which have the functional's own error too. In our DFT code's HSE06 its barrier for holes from Si into amorphous SiO₂, as a mean over its interfaces, is 0.61 eV (14%) under the median of 4 laboratories' measurements. In our DFT code's HSE06 its barrier for holes from amorphous HfO₂ into amorphous SiO₂, as a mean over its interfaces, is 0.54 eV (53%) under the median of 2 laboratories' measurements. Over this study's defects the size checks average 0.02, 0.03 and 0.07 eV at charges 0, ±1 and ±2 (about 9, 3 and 6% of the initial-state changes), though far-reaching forms have none. At ±3 and ±4, where few have one, the correction for the defect's images averages 0.4 eV (25%). No higher charge has one, so those are the least sure. ", "notes": ["With the defect in charge +2, 8 bonds beyond the defect's own atoms have formed or broken, so the changes include a rearrangement of the stack.", "A hole and its periodic images can pull an empty level under the filled ones, and the lowest state then has electrons in that level, which sudden photoemission need not put there. Where that happened or was likely, or the run didn't settle, the value is instead that of the state which direct minimisation reaches from the ground state's orbitals, with no empty bands, of which VASP warns. That is so in HSE06, r²SCAN and PBEsol for Hf283 in the clean stack, Hf176 in the clean stack, Hf136 in the clean stack and Hf140 in the clean stack, and in PBEsol for O212 in the clean stack, O142 in the clean stack, O183 in the clean stack and O183 in charge 0, and in r²SCAN and PBEsol for O247 in the clean stack, Si135 in charge 0 and O264 in charge 0, and in HSE06 and r²SCAN for O183 in charge +2 and Hf140 in charge 0.", "No value is given where a run didn't converge or gave no result. That is so in HSE06 for Si135 in charge +2 and O264 in charge +2, and in HSE06, r²SCAN and PBEsol for Hf140 in charge +2, and in PBEsol for Hf140 in charge 0.", "No value is given where the hole pulls an empty level under the filled ones, and draws electrons into it, which sudden photoemission need not do. That is so in r²SCAN and PBEsol for Si135 in charge +2 and O264 in charge +2, and in PBEsol for O183 in charge +2."], "conventions": "A shift is positive where the binding energy is higher, and counts from a layer's mean line in the clean stack: Si 2p from that of the Si, Hf 4f from that of the amorphous HfO₂ and O 1s from that of the amorphous SiO₂ between interfaces 1 and 2. A mean line is that of the layer's regular inner atoms, with their mean initial state and the mean screening of up to three of them. A shift's initial-state part is that of the core's Kohn–Sham level in the ground state, and its final-state part is the rest, which comes from how the hole is screened. Each binding energy is calculated as a difference from the same line in a gas, and put on an absolute scale by the measured Si 2p at 107.3 eV in SiH₄ (as given in Ozaki, arXiv:1607.05544, 2016) and O 1s at 539.9 eV in H₂O (as given in Huang, J. Chem. Theory Comput., 20, 7990, 2024). A shift uses no measured value. The valence edge of Si is its bulk's, at the layer's middle in the clean stack, in each functional's own bands, and a crystal's includes spin–orbit coupling. Its distance from this cell's last filled level is our DFT code's, with r²SCAN's for PBEsol. A measurement from the Fermi level is higher by that level's height over the edge. An IAO charge is an atom's charge in our DFT code's intrinsic atomic orbitals, in HSE06, without the hole. Atoms keep their numbers in the clean stack. A depth counts from the plane that divides two layers, which an interface's own atoms can lie on either side of. Interface 1 is the upper (001) face of Si under SiO₂. Interface 2 is the first interface of SiO₂ with HfO₂. Interface 3 is the second interface of SiO₂ with HfO₂. Interface 4 is the lower (001) face of Si under SiO₂. Added atoms follow the last. A change is an atom's binding energy with the defect, less its own in the clean stack. Places in Å count from the defect's centre, with z across the layers. A size check is what a cell of twice the area, relaxed again, would add to a line's initial-state part, going by the potential at that atom in our DFT code's HSE06. The values don't include it.", "mean_lines_of_the_clean_stack": [{"line": "Si 2p", "layer": "Si", "inner_atoms": 64, "of_which_a_hole_counts_in_the_mean": 1, "shift_eV": "the zero", "Si 2p binding energy from the valence edge of Si, eV": {"HSE06": 99.13, "r²SCAN": 99.28, "PBEsol": 99.59}, "standard_deviation_of_their_initial_state_shifts_in_PBEsol_eV": 0.07, "slope_of_the_layer's_initial_state_shifts_along_z_in_PBEsol_eV_per_nm": 0.03, "part of the line that is screening by the other layers, in the continuum model, eV": 0.02}, {"line": "Si 2p", "layer": "amorphous SiO₂ between interfaces 1 and 2", "inner_atoms": 9, "of_which_a_hole_counts_in_the_mean": 3, "shift_eV": {"HSE06": 3.74, "r²SCAN": 3.83, "PBEsol": 3.45}, "Si 2p binding energy from the valence edge of Si, eV": {"HSE06": 102.87, "r²SCAN": 103.11, "PBEsol": 103.04}, "standard_deviation_of_their_initial_state_shifts_in_PBEsol_eV": 0.21, "part of the line that is screening by the other layers, in the continuum model, eV": -0.54}, {"line": "O 1s", "layer": "amorphous SiO₂ between interfaces 1 and 2", "inner_atoms": 14, "of_which_a_hole_counts_in_the_mean": 3, "shift_eV": "the zero", "O 1s binding energy from the valence edge of Si, eV": {"HSE06": 531.96, "r²SCAN": 532.28, "PBEsol": 532.44}, "standard_deviation_of_their_initial_state_shifts_in_PBEsol_eV": 0.16, "part of the line that is screening by the other layers, in the continuum model, eV": -0.54}, {"line": "Hf 4f", "layer": "amorphous HfO₂", "inner_atoms": 13, "of_which_a_hole_counts_in_the_mean": 3, "shift_eV": "the zero", "Hf 4f binding energy from the valence edge of Si, less that of gaseous HfF₄ from the vacuum, eV": {"HSE06": -8.32, "r²SCAN": -8.02, "PBEsol": -7.92}, "standard_deviation_of_their_initial_state_shifts_in_PBEsol_eV": 0.19, "slope_of_the_layer's_initial_state_shifts_along_z_in_PBEsol_eV_per_nm": 0.02, "part of the line that is screening by the other layers, in the continuum model, eV": 0.01}, {"line": "O 1s", "layer": "amorphous HfO₂", "inner_atoms": 27, "of_which_a_hole_counts_in_the_mean": 3, "shift_eV": {"HSE06": -1.33, "r²SCAN": -1.4, "PBEsol": -1.32}, "O 1s binding energy from the valence edge of Si, eV": {"HSE06": 530.63, "r²SCAN": 530.88, "PBEsol": 531.12}, "standard_deviation_of_their_initial_state_shifts_in_PBEsol_eV": 0.23, "slope_of_the_layer's_initial_state_shifts_along_z_in_PBEsol_eV_per_nm": 0.02, "part of the line that is screening by the other layers, in the continuum model, eV": 0.01}, {"line": "Si 2p", "layer": "amorphous SiO₂ between interfaces 3 and 4", "inner_atoms": 8, "of_which_a_hole_counts_in_the_mean": 3, "shift_eV": {"HSE06": 3.92, "r²SCAN": 4.01, "PBEsol": 3.61}, "Si 2p binding energy from the valence edge of Si, eV": {"HSE06": 103.06, "r²SCAN": 103.29, "PBEsol": 103.2}, "standard_deviation_of_their_initial_state_shifts_in_PBEsol_eV": 0.54, "slope_of_the_layer's_initial_state_shifts_along_z_in_PBEsol_eV_per_nm": -0.11, "part of the line that is screening by the other layers, in the continuum model, eV": -0.56}, {"line": "O 1s", "layer": "amorphous SiO₂ between interfaces 3 and 4", "inner_atoms": 16, "of_which_a_hole_counts_in_the_mean": 3, "shift_eV": {"HSE06": 0.06, "r²SCAN": 0.05, "PBEsol": 0.03}, "O 1s binding energy from the valence edge of Si, eV": {"HSE06": 532.02, "r²SCAN": 532.33, "PBEsol": 532.47}, "standard_deviation_of_their_initial_state_shifts_in_PBEsol_eV": 0.33, "slope_of_the_layer's_initial_state_shifts_along_z_in_PBEsol_eV_per_nm": -0.11, "part of the line that is screening by the other layers, in the continuum model, eV": -0.53}], "the_same_atoms_in_the_clean_stack": [{"atom": "Si135", "place": "0.4 Å into the amorphous HfO₂ from interface 2", "bonds_angstrom": {"O264": 1.563, "O143": 1.609, "O173": 1.615, "O200": 1.705}, "iao_charge": 1.75, "Si 2p shift, eV": {"HSE06": 3.16, "r²SCAN": 3.22, "PBEsol": 2.87}, "parts_of_PBEsol's_shift_eV": {"initial_state": 0.97, "final_state": 1.9}}, {"atom": "Hf140", "place": "0.7 Å into the amorphous SiO₂ from interface 2", "bonds_angstrom": {"O201": 1.958, "O252": 2.011, "O173": 2.015, "O286": 2.029, "O139": 2.181}, "iao_charge": 1.69, "Hf 4f shift, eV": {"HSE06": 0.68, "r²SCAN": 0.65, "PBEsol": 0.65}, "parts_of_PBEsol's_shift_eV": {"initial_state": 0.38, "final_state": 0.27}}, {"atom": "O183", "place": "1.1 Å into the amorphous HfO₂ from interface 2", "bonds_angstrom": {"Hf285": 2.03, "Hf260": 2.079, "Hf245": 2.175}, "bond_angles_degrees": [101, 105, 142], "iao_charge": -0.78, "O 1s shift, eV": {"HSE06": -1.54, "r²SCAN": -1.6, "PBEsol": -1.52}, "parts_of_PBEsol's_shift_eV": {"initial_state": -0.32, "final_state": -1.2}}, {"atom": "O264", "place": "0.1 Å into the amorphous HfO₂ from interface 2", "bonds_angstrom": {"Si135": 1.563, "Hf216": 2.007}, "bond_angles_degrees": [126], "iao_charge": -0.86, "O 1s shift, eV": {"HSE06": -1.58, "r²SCAN": -1.61, "PBEsol": -1.53}, "parts_of_PBEsol's_shift_eV": {"initial_state": -1.09, "final_state": -0.44}}], "with_the_defect": [{"charge": "+2", "net_spin_moment_mu_B": 0, "Fermi levels at which our DFT code's HSE06 has it lowest of the charges that stayed at the defect, in eV over the valence edge of Si where that layer comes nearest, in a gap of 1.13 eV": [0.0], "place": "0.1 Å into the amorphous SiO₂ from interface 2", "new_bonds_angstrom": {"O121–Hf239": 2.43, "Si135–O183": 1.69, "Hf174–O273": 2.23, "O200–Hf285": 2.45, "Hf208–O215": 2.72}, "broken_bonds_angstrom": {"O132–Hf285": 3.64, "O158–Hf230": 3.32, "Hf174–O279": 3.1, "Hf182–O286": 2.9, "O200–Hf208": 3.59, "Hf239–O273": 4.1}, "atoms_with_a_hole": [{"atom": "Si135", "which": "2.9 Å from the defect's centre", "place": "0.7 Å into the amorphous HfO₂ from interface 2", "bonds_angstrom": {"O264": 1.576, "O143": 1.624, "O200": 1.669, "O183": 1.685}, "iao_charge": 1.72}, {"atom": "Hf140", "which": "2.3 Å from the defect's centre", "place": "1.2 Å into the amorphous SiO₂ from interface 2", "bonds_angstrom": {"O286": 1.875, "O201": 1.921, "O252": 2.02, "O139": 2.093}, "iao_charge": 1.71}, {"atom": "O183", "which": "4.6 Å from the defect's centre", "place": "1.1 Å into the amorphous HfO₂ from interface 2", "bonds_angstrom": {"Si135": 1.685, "Hf285": 2.313, "Hf245": 2.356, "Hf260": 2.531}, "iao_charge": -0.9, "O 1s shift, eV": {"HSE06": 0.13, "r²SCAN": 0.01}, "change_eV": {"HSE06": 1.67, "r²SCAN": 1.62}}, {"atom": "O264", "which": "2.3 Å from the defect's centre", "place": "0.3 Å into the amorphous HfO₂ from interface 2", "bonds_angstrom": {"Si135": 1.576, "Hf216": 2.044}, "bond_angles_degrees": [128], "iao_charge": -0.87}], "near_atoms_angstrom": {"O286": [1.03, 1.33, 0.31], "O264": [-2.17, -0.39, 0.46], "Hf140": [1.99, 0.49, -1.07], "Hf208": [0.4, 1.19, 2.31], "O139": [2.16, -1.49, -0.41], "O277": [1.28, -0.71, 2.25], "Si135": [-2.01, -1.91, 0.85], "O256": [-1.42, 1.97, 1.69], "O143": [-1.08, -2.77, -0.16], "O200": [-1.26, -1.99, 2.33], "O241": [-1.28, 2.9, -1.24], "Hf230": [3.11, -1.18, 1.51], "O252": [3.68, 0.42, 0.04], "Hf216": [-3.28, 1.05, 1.39], "Si282": [2.29, -2.95, -1.16], "O128": [-0.72, 0.4, 3.88], "O125": [2.51, 1.79, 2.53], "O183": [-3.37, -2.85, 1.19]}, "PBEsol's initial-state changes of the near atoms' lines, with no hole, eV": {"O286 1s": 0.22, "O264 1s": 0.91, "Hf140 4f": 0.66, "Hf208 4f": 0.26, "O139 1s": 0.98, "O277 1s": 0.77, "Si135 2p": 0.68, "O256 1s": 0.49, "O143 1s": 0.45, "O200 1s": 0.03, "O241 1s": 0.17, "Hf230 4f": 0.76, "O252 1s": 0.75, "Hf216 4f": 0.67, "Si282 2p": 0.63, "O128 1s": 0.11, "O125 1s": 0.77}}, {"charge": "0", "net_spin_moment_mu_B": 0, "place": "0.1 Å into the amorphous SiO₂ from interface 2", "new_bonds_angstrom": {"Si135–Hf140": 3.02}, "atoms_with_a_hole": [{"atom": "Si135", "which": "1.2 Å from the defect's centre", "place": "0.3 Å into the amorphous HfO₂ from interface 2", "bonds_angstrom": {"O264": 1.596, "O143": 1.644, "O200": 1.798, "Hf140": 3.023}, "iao_charge": 1.08, "Si 2p shift, eV": {"HSE06": 2.16, "r²SCAN": 2.16, "PBEsol": 1.97}, "parts_of_PBEsol's_shift_eV": {"initial_state": 0.64, "final_state": 1.33}, "change_eV": {"HSE06": -1.0, "r²SCAN": -1.06, "PBEsol": -0.9}, "parts_of_PBEsol's_change_eV": {"initial_state": -0.33, "final_state": -0.57}, "size_check_eV": -0.02}, {"atom": "Hf140", "which": "1.9 Å from the defect's centre", "place": "0.6 Å into the amorphous SiO₂ from interface 2", "bonds_angstrom": {"O201": 1.963, "O286": 1.986, "O252": 2.015, "O139": 2.146, "O277": 2.819, "Si135": 3.023}, "iao_charge": 1.54, "Hf 4f shift, eV": {"HSE06": 0.47, "r²SCAN": 0.44}, "change_eV": {"HSE06": -0.21, "r²SCAN": -0.21}, "size_check_eV": 0.04}, {"atom": "O183", "which": "5.2 Å from the defect's centre", "place": "1.1 Å into the amorphous HfO₂ from interface 2", "bonds_angstrom": {"Hf285": 2.032, "Hf260": 2.08, "Hf245": 2.169}, "bond_angles_degrees": [100, 106, 141], "iao_charge": -0.78, "O 1s shift, eV": {"HSE06": -1.51, "r²SCAN": -1.57, "PBEsol": -1.49}, "parts_of_PBEsol's_shift_eV": {"initial_state": -0.29, "final_state": -1.2}, "change_eV": {"HSE06": 0.03, "r²SCAN": 0.03, "PBEsol": 0.03}, "parts_of_PBEsol's_change_eV": {"initial_state": 0.03, "final_state": 0.0}, "size_check_eV": -0.02}, {"atom": "O264", "which": "2.3 Å from the defect's centre", "place": "at interface 2", "bonds_angstrom": {"Si135": 1.596, "Hf216": 1.972}, "bond_angles_degrees": [128], "iao_charge": -0.83, "O 1s shift, eV": {"HSE06": -1.89, "r²SCAN": -1.92, "PBEsol": -1.81}, "parts_of_PBEsol's_shift_eV": {"initial_state": -1.09, "final_state": -0.72}, "change_eV": {"HSE06": -0.31, "r²SCAN": -0.31, "PBEsol": -0.28}, "parts_of_PBEsol's_change_eV": {"initial_state": 0.0, "final_state": -0.28}, "size_check_eV": -0.04}], "near_atoms_angstrom": {"Si135": [-0.79, -0.78, 0.39], "Hf140": [1.8, 0.51, -0.48], "O264": [-2.28, -0.27, 0.12], "O143": [-0.74, -2.31, -0.21], "O286": [1.22, 1.99, 0.71], "O200": [-0.73, -0.9, 2.18], "Hf208": [0.31, 1.06, 2.38], "O139": [2.19, -1.6, -0.38], "O256": [-1.46, 1.85, 1.43], "O277": [1.77, -0.57, 2.12], "O201": [2.46, 1.76, -1.84], "Hf216": [-3.33, 1.0, 1.19], "O241": [-1.25, 3.29, -1.1], "O252": [3.7, 0.3, 0.15], "Si271": [-0.26, -3.75, 0.31], "Hf255": [0.9, -2.26, 3.1], "Si282": [2.22, -3.07, -1.08], "O183": [-3.77, -3.41, 1.25]}, "PBEsol's initial-state changes of the near atoms' lines, with no hole, eV": {"Si135 2p": -0.33, "Hf140 4f": 0.13, "O264 1s": 0.0, "O143 1s": -0.18, "O286 1s": 0.12, "O200 1s": -0.14, "Hf208 4f": -0.21, "O139 1s": 0.12, "O256 1s": 0.01, "O277 1s": 0.06, "O201 1s": 0.1, "Hf216 4f": -0.05, "O241 1s": 0.18, "O252 1s": 0.09, "Si271 2p": -0.08, "Hf255 4f": 0.02, "Si282 2p": 0.0}}], "agreement_of_the_functionals_on_the_changes": {"margin": 0.1, "all methods": {"on_each_atom's_sign": {"agree": 4, "disagree": 0, "too_close_to_tell": 1}, "on_each_pair's_order": {"agree": 9, "disagree": 0, "too_close_to_tell": 1}}, "r²SCAN against HSE06": {"on_each_atom's_sign": {"agree": 4, "disagree": 0, "too_close_to_tell": 1}, "on_each_pair's_order": {"agree": 9, "disagree": 0, "too_close_to_tell": 1}, "mean_difference": -0.022, "mean_absolute_difference_as_percent_of_the_mean_size": 3.4, "mean_absolute_difference_in_changes_between_atoms_as_percent_of_their_mean_size": 3.0}, "PBEsol against HSE06": {"on_each_atom's_sign": {"agree": 2, "disagree": 0, "too_close_to_tell": 1}, "on_each_pair's_order": {"agree": 3, "disagree": 0}, "mean_difference": 0.0433, "mean_absolute_difference_as_percent_of_the_mean_size": 9.7, "mean_absolute_difference_in_changes_between_atoms_as_percent_of_their_mean_size": 9.7}}, "median minutes for one hole on 32 CPUs, with each functional starting from the last one's orbitals": {"PBEsol": 8.6, "r²SCAN": 9.8, "HSE06": 76.2}, "run_times": ["single points of the ground state in VASP, in PBEsol, then r²SCAN, then HSE06, 3 runs (288 to 289 atoms): 3,360 to 7,074 s each on 32 vCPUs (AMD EPYC).", "single points with a core hole in VASP, in PBEsol, then r²SCAN, then HSE06, 25 runs (288 to 289 atoms): 4,092 to 19,598 s each on 32 vCPUs (AMD EPYC, Intel Xeon).", "single points with a core hole and no empty bands in VASP, from PBEsol's ground state, in PBEsol, then r²SCAN, then HSE06, 6 runs (288 to 289 atoms): 15,549 to 22,446 s each on 32 vCPUs (AMD EPYC, Intel Xeon).", "single points with a core hole and no empty bands in VASP, from PBEsol's ground state, in PBEsol, 4 runs (288 to 289 atoms): 445 to 1,234 s each on 32 vCPUs (AMD EPYC, Intel Xeon).", "single points with a core hole and no empty bands in VASP, from PBEsol's ground state, in PBEsol, then r²SCAN, 6 runs (288 to 289 atoms): 1,082 to 3,819 s each on 32 vCPUs (AMD EPYC).", "single points with a core hole in VASP, in PBEsol, then r²SCAN, 2 runs (288 atoms): 2,938 to 4,348 s each on 32 vCPUs (AMD EPYC)."]}